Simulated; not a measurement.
{"series": "Loss of Et from MEt(OMe)3 as a radical, in the gas", "what_changes": "the central atom, M", "about": "These values are gathered from the members' own records, and the series may have further members that aren't given here. A pair of members is compared in the methods that have both. The methods disagree on it if two put it in opposite orders, each by more than any stated margin, and it's otherwise too close to tell if one is within that margin. Signs are counted likewise. A percentage is null where the mean size is within the margin. Agreement between methods doesn't show that they're right.", "quantities": [{"quantity": "the reaction's enthalpy at 298 K, in kJ/mol", "methods_and_checks": [{"for": ["TiEt(OMe)3", "ZrEt(OMe)3", "HfEt(OMe)3"], "about": "Single points, in Gaussian bases, on PBE0-D3(BJ) structures, with shared vibrational and spin–orbit terms. CCSD(T) is in a triple-zeta basis, with MP2's correction to quadruple zeta. A member may never have been made. The check that follows covers only the members that are marked as within it. On 30 measured transition metals' bond enthalpies (nearly all to F, Cl or methyl, and none of them to Zr or Hf), ωB97M-V is off by a mean of 18 kJ/mol (4.8%), and passes the marks that were set beforehand."}, {"for": ["SiEt(OMe)3"], "about": "Single points, in Gaussian bases, on PBE0-D3(BJ) structures, with shared vibrational and spin–orbit terms. CCSD(T) is in a triple-zeta basis, with MP2's correction to quadruple zeta. A member may never have been made. The check that follows covers only the members that are marked as within it. On 36 measured main-group bond enthalpies (nearly all to H, halogens or alkyls, and none of them to Ga or In), ωB97M-V is off by a mean of 10 kJ/mol (3.1%), and passes the marks that were set beforehand."}], "members": [{"member": "TiEt(OMe)3", "note": "It's within the check.", "ωB97M-V": 211.8, "PBE0-D3(BJ)": 212.2, "r²SCAN-D4": 220.1, "ωB97M(2)": 224.5, "CCSD(T)": 229.2}, {"member": "ZrEt(OMe)3", "ωB97M-V": 275.6, "PBE0-D3(BJ)": 263.6, "r²SCAN-D4": 250.1, "ωB97M(2)": 274.1, "CCSD(T)": 275.0}, {"member": "HfEt(OMe)3", "ωB97M-V": 300.8, "PBE0-D3(BJ)": 284.7, "r²SCAN-D4": 271.2, "ωB97M(2)": 299.7, "CCSD(T)": 296.6}, {"member": "SiEt(OMe)3", "note": "It's within the check.", "ωB97M-V": 396.8, "PBE0-D3(BJ)": 371.1, "r²SCAN-D4": 352.1, "ωB97M(2)": 393.9, "CCSD(T)": 389.5}], "agreement": {"margin": 4.0, "all methods": {"on_each_member's_sign": {"agree": 4, "disagree": 0}, "on_each_pair's_order": {"agree": 6, "disagree": 0}}, "PBE0-D3(BJ) against ωB97M-V": {"on_each_member's_sign": {"agree": 4, "disagree": 0}, "on_each_pair's_order": {"agree": 6, "disagree": 0}, "mean_difference": -13.4, "mean_absolute_difference_as_percent_of_the_mean_size": 4.6, "mean_absolute_difference_in_changes_between_members_as_percent_of_their_mean_size": 14.2}, "r²SCAN-D4 against ωB97M-V": {"on_each_member's_sign": {"agree": 4, "disagree": 0}, "on_each_pair's_order": {"agree": 6, "disagree": 0}, "mean_difference": -22.9, "mean_absolute_difference_as_percent_of_the_mean_size": 9.1, "mean_absolute_difference_in_changes_between_members_as_percent_of_their_mean_size": 28.1}, "ωB97M(2) against ωB97M-V": {"on_each_member's_sign": {"agree": 4, "disagree": 0}, "on_each_pair's_order": {"agree": 6, "disagree": 0}, "mean_difference": 1.8, "mean_absolute_difference_as_percent_of_the_mean_size": 1.5, "mean_absolute_difference_in_changes_between_members_as_percent_of_their_mean_size": 8.1}, "CCSD(T) against ωB97M-V": {"on_each_member's_sign": {"agree": 4, "disagree": 0}, "on_each_pair's_order": {"agree": 6, "disagree": 0}, "mean_difference": 1.32, "mean_absolute_difference_as_percent_of_the_mean_size": 2.5, "mean_absolute_difference_in_changes_between_members_as_percent_of_their_mean_size": 13.4}}}, {"quantity": "the length of the bond that breaks, in Å", "methods_and_checks": ["Relaxed in PBE0-D3(BJ), in the DFT code. On 33 measured gas-phase bond lengths, PBE0-D3(BJ) is off by a mean of 0.009 Å (0.5%), and passes the marks that were set beforehand."], "members": [{"member": "TiEt(OMe)3", "PBE0-D3(BJ)": 2.08}, {"member": "ZrEt(OMe)3", "PBE0-D3(BJ)": 2.242}, {"member": "HfEt(OMe)3", "PBE0-D3(BJ)": 2.224}, {"member": "SiEt(OMe)3", "PBE0-D3(BJ)": 1.854}]}]}